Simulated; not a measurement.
{"formula": "YPO4", "space_group": "I4_1/amd", "property": "the band gap in LAK, TASK, mTASK or HLE17, semilocal stand-ins for a hybrid", "method": {"name": "a meta-GGA made for gaps, starting from the crystal as relaxed in r²SCAN", "program": "VASP 6.6.1", "settings": {"functional": "HLE17"}, "run_in": "HLE17", "in_general": "Each meta-GGA is self-consistent on the ground state's structure and magnetic order, without spin–orbit coupling. Against measured gaps, our mean signed errors for s–p semiconductors and for insulators over 4.5 eV were: TASK +0.1 and −0.5 eV, mTASK +0.4 and +0.5, LAK −0.2 and −2.4, HLE17 −0.3 and −1.7, and r²SCAN −0.6 and −2.5. All were low for oxides with empty d shells, and TASK averaged −0.7 in oxides and fluorides. VASP gives the levels, and our own scripts find the band edges. Any check in GPAW calls Libxc through a wrapper of our own for LAK and HLE17, and makes some of its PAW files afresh.", "caveats": ["HLE17's authors scaled its exchange and correlation empirically, partly to match semiconductors' measured band gaps, and this crystal may have been among those used."]}, "structure": {"origin_choice": 2, "cell": {"a": 6.904, "c": 6.026}, "sites": [["Y", "4a", 0, 0.75, 0.125], ["P", "4b", 0, 0.25, 0.375], ["O", "16h", 0, 0.0754, 0.2157]], "relaxed_in": "r²SCAN", "starting_structure": "a measured one from the Crystallography Open Database"}, "values": {"band_gap_in_HLE17_in_eV": 6.65, "excess_of_the_least_direct_gap_over_the_band_gap_in_HLE17_in_eV": 0.16}, "notes_on_the_results": {"notes": ["Band gap in HLE17, by VASP, on the structure that r²SCAN gave: 6.65 eV, indirect, from Γ to a point near k = (0.36, 0.36, 0). The least direct gap is 6.81 eV, at a point near k = (0.14, 0.14, 0). Here k is in the reciprocal axes of the conventional cell.", "Band gap in r²SCAN itself, by our DFT code in the ground state: 6.59 eV, indirect, from Γ to a point near k = (0.36, 0.36, 0)."]}, "run_times": {"this_calculation": ["VASP, HLE17 ground state and band-edge search (12 atoms, 4×4×4 k-mesh): 2.8 min on 16 vCPUs (Intel Xeon)."]}}